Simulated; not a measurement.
{"formula": "Rb6Be8O11", "space_group": "P-1", "property": "relaxed structure and formation energy", "method": {"name": "r²SCAN", "program": "dft", "known_error": "On oxides and halides in our tests, it missed measured formation enthalpies by 0.07 eV per atom and volumes by 1% on average. Its competing phases and elements may have used any of our builds. Put on one zero, their energies agreed within 0.13 meV per atom in nine of ten, but about one magnetic run in fifty ended in another state."}, "notes": ["The hull is built from a list of measured and predicted phases of these elements, in the same method. Most of those were relaxed by a learned potential and then loosely by DFT, which in a few left the potential's cell as it was.", "A label such as Rb1 counts that element's sites, in the structure's order.", "The formation energy is relative to bcc Rb, hcp Be and O₂ molecules.", "Our list of phases has no other structure of this formula, so none was compared.", "The gap in r²SCAN is typically 20 to 30% too narrow, by our tests."], "structure": {"cell": {"a": 6.038, "b": 7.129, "c": 8.925, "alpha": 100.11, "beta": 100.12, "gamma": 95.54}, "sites": [["Rb", "2i", 0.0212, 0.7764, 0.4193], ["Rb", "2i", 0.2383, 0.3729, 0.0242], ["Rb", "2i", 0.2568, 0.8096, 0.8049], ["Be", "2i", 0.1664, 0.968, 0.1439], ["Be", "2i", 0.4244, 0.1126, 0.4323], ["Be", "2i", 0.4875, 0.774, 0.2563], ["Be", "2i", 0.4679, 0.4782, 0.6019], ["O", "1a", 0, 0, 0], ["O", "2i", 0.199, 0.1003, 0.3043], ["O", "2i", 0.2945, 0.7873, 0.1236], ["O", "2i", 0.407, 0.0552, 0.6082], ["O", "2i", 0.4392, 0.6576, 0.5263], ["O", "2i", 0.4102, 0.4224, 0.746]], "relaxed_in": "r²SCAN", "before_relaxation": {"source": "a guess, made by putting other elements into another crystal's structure, and relaxing or resizing it with learned potentials", "space_group": "P-1", "cell": {"a": 6.044, "b": 7.059, "c": 9.095, "alpha": 100.13, "beta": 101.74, "gamma": 98.13}, "sites": [["Rb", "2i", 0.0123, 0.7736, 0.431], ["Rb", "2i", 0.2294, 0.3765, 0.0014], ["Rb", "2i", 0.2702, 0.82, 0.8103], ["Be", "2i", 0.1657, 0.9687, 0.1431], ["Be", "2i", 0.4264, 0.1121, 0.4338], ["Be", "2i", 0.4781, 0.773, 0.2539], ["Be", "2i", 0.4861, 0.4828, 0.6053], ["O", "1a", 0, 0, 0], ["O", "2i", 0.1949, 0.0902, 0.3052], ["O", "2i", 0.2988, 0.7949, 0.1167], ["O", "2i", 0.4123, 0.0569, 0.606], ["O", "2i", 0.4326, 0.6532, 0.5247], ["O", "2i", 0.4355, 0.4279, 0.7487]]}}, "values": {"formation_energy_eV_per_atom": -2.363, "energy_above_hull_meV_per_atom": 23, "cohesive_energy_eV_per_atom": 5.01, "band_gap_eV": 3.44, "gap_is_direct": false, "least_direct_gap_eV": 3.48, "density_g_per_cm3": 3.42, "volume_Å3_per_atom": 14.76, "magnetic_order": "none", "dimensions_of_bonding": 3, "is_polar": false, "nearest_neighbours_Å": {"Be–O": 1.5, "Rb–O": 2.77}, "neighbours": {"Rb1": "7 O at 2.80 to 3.36 Å, 7 Be at 3.22 to 3.39 Å and 1 Rb at 3.31 Å [1 more O at 3.61 Å]", "Rb2": "7 O at 2.77 to 3.52 Å and 5 Be at 3.23 to 3.42 Å [1 more O at 4.19 Å]", "Rb3": "6 O at 2.79 to 2.98 Å [2 more O at 3.62 to 3.64 Å]", "Be1, Be3 and Be4": "3 O at 1.50 to 1.58 Å [distorted BeO₃ trigonal plane]", "Be2": "4 O (1 at 1.60, 1 at 1.68 and 2 at 1.71 Å) [BeO₄ tetrahedron, angles 93 to 120°]", "O1": "2 Be at 1.55 Å (180° apart) and 4 Rb (2 at 2.79 and 2 at 2.85 Å)", "O2": "2 Be at 1.54 and 1.60 Å (121° apart) and 4 Rb (3 at 2.88 to 3.04 and 1 at 3.45 Å)", "O3": "2 Be at 1.53 and 1.57 Å (117° apart) and 5 Rb (2 at 2.85 to 2.90 and 3 at 3.27 to 3.52 Å)", "O4": "3 Be (1 at 1.55, 1 at 1.68 and 1 at 1.71 Å) and 3 Rb (1 at 2.88, 1 at 2.94 and 1 at 2.96 Å)", "O5": "3 Be (1 at 1.56, 1 at 1.58 and 1 at 1.71 Å) and 2 Rb at 2.80 and 2.97 Å", "O6": "2 Be at 1.50 and 1.58 Å (101° apart) and 4 Rb at 2.77 to 2.98 Å"}, "shortest_distances_of_other_pairs_Å": {"Be–Be": 2.0, "Rb–Be": 3.18}, "lowest_mixture_of_other_formulas": [{"formula": "Rb4Be3O5", "space_group": "C2/c", "share_of_atoms": 0.72, "formation_energy_eV_per_atom": -2.156, "structure_is_by_analogy": true}, {"formula": "BeO", "space_group": "P6_3mc", "share_of_atoms": 0.28, "formation_energy_eV_per_atom": -2.978, "structure_is_from": "the Materials Project"}], "energy_above_that_mixture_meV_per_atom": 23}, "notes_on_the_results": {"notes": ["DFT reaches this structure both by itself and after a learned potential has taken the relaxation's first steps. No distortion of lower symmetry was looked for, except any that an order of spins or orbitals brings, so the crystal may be unstable against one.", "Through its 3 to 4 O, each Be shares an edge with 0 to 1 Be, and corners with 3 to 5 Be (Be–O–Be 101 to 180°). That count leaves out Rb.", "No moments survive from a start with parallel spins.", "The band gap is indirect, from the zone-boundary point k = (0.5, 0.5, −0.5) to Γ. The least direct gap lies at Γ. Here k is in the reciprocal axes of the conventional cell."]}, "run_times": {"relaxation_and_ground_state": ["The learned potential PET-MAD, first guess at the structure, which DFT may not use (25 atoms): 10 s on 4 vCPUs (Intel Xeon).", "r²SCAN single point, 3 runs (25 atoms): from 7 s (30 k-points, spin-polarised) to 20 s (120 k-points) on 16 vCPUs (Intel Xeon), summing to 38 s.", "r²SCAN relaxation, 2 runs (25 atoms, 6 steps): 8 s (30 k-points) and 10 s (16 k-points) on 16 vCPUs.", "r²SCAN single point with band energies, 2 runs (25 atoms, 30 k-points): 5 s (bands at 29 k-points) and 17 s (bands at 105 k-points) on 16 vCPUs.", "Together these used 21 vCPU-minutes."]}}